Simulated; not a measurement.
{"formula": "HfTiSb", "space_group": "Pnma", "property": "altermagnetism and spin splitting", "method": {"name": "r²SCAN", "program": "dft", "known_error": "Its classing of a given order agreed with a second analysis for all 137 antiferromagnets in our tests, so it is as sure as the calculated order and structure."}, "notes": ["In the calculated order, spins are opposed in half of the Ti–Ti pairs at 2.85 Å and in all at 3.80 Å. The real crystal's pattern can be another.", "The values leave out spin–orbit coupling."], "caution": "The crystal's structure or ground state is in some doubt; see the notes after the results.", "structure": {"cell": {"a": 7.215, "b": 3.8, "c": 8.833}, "sites": [["Hf", "4c", 0.0547, 0.25, 0.16], ["Ti", "4c", 0.1284, 0.25, 0.5584], ["Sb", "4c", 0.2501, 0.25, 0.8566]], "relaxed_in": "r²SCAN", "starting_structure": "a calculated one from the Open Quantum Materials Database"}, "values": {"is_altermagnet": false, "largest_spin_moment_within_a_sphere_μB": 0.56}, "ground_state": {"method": "r²SCAN", "program": "dft", "energy_above_hull_meV_per_atom": 0, "magnetic_order": "antiferromagnetic"}, "notes_on_the_results": {"notes": ["It isn't an altermagnet, since a translation takes one spin's atoms to the other's, which makes the two spins' bands the same at every k-point. None of the orders that were searched is one.", "The remaining notes are on the crystal's structure and ground state.", "DFT often gives a metal weak moments that the real one lacks, so this one's may not be real.", "In its magnetic order, a distortion shifts atoms by up to 0.02 Å, which is averaged out in the structure that is given."]}}